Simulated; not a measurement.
{"formula": "MgCd3Cl8", "space_group": "R-3m", "property": "relaxed structure and formation energy", "method": {"name": "r²SCAN+rVV10", "program": "dft", "known_error": "On layered crystals in our tests, it missed measured formation enthalpies by 0.08 eV per atom and volumes by 1.9% on average. Its competing phases and elements may have used any of our builds. Put on one zero, their energies agreed within 0.13 meV per atom in nine of ten, but about one magnetic run in fifty ended in another state."}, "notes": ["The hull is built from a list of measured and predicted phases of these elements, in the same method. Most of those were relaxed by a learned potential and then loosely by DFT, which in a few left the potential's cell as it was.", "A label such as Cl1 counts that element's sites, in the structure's order.", "The formation energy is relative to hcp Mg, hcp Cd and Cl₂ molecules.", "The gap of a halide in r²SCAN+rVV10 is typically 25 to 35% too narrow, by our tests."], "structure": {"cell": {"a": 7.57, "c": 17.491}, "sites": [["Mg", "3a", 0, 0, 0], ["Cd", "9e", 0.5, 0, 0], ["Cl", "6c", 0, 0, 0.251], ["Cl", "18h", 0.16, 0.84, 0.0807]], "relaxed_in": "r²SCAN+rVV10", "before_relaxation": {"source": "a calculated one from the Alexandria database", "space_group": "C2/m", "cell": {"a": 13.331, "b": 7.694, "c": 7.834, "beta": 125.18}, "sites": [["Mg", "2a", 0, 0, 0], ["Cd", "2b", 0, 0.5, 0], ["Cd", "4e", 0.25, 0.25, 0], ["Cl", "4i", 0.2342, 0, 0.2213], ["Cl", "4i", 0.2565, 0, 0.7732], ["Cl", "8j", 0.0047, 0.2389, 0.7787]]}}, "values": {"formation_energy_eV_per_atom": -1.623, "energy_above_hull_meV_per_atom": 7, "cohesive_energy_eV_per_atom": 2.98, "band_gap_eV": 4.3, "gap_is_direct": true, "least_direct_gap_eV": 4.3, "density_g_per_cm3": 3.7, "volume_Å3_per_atom": 24.11, "magnetic_order": "none", "dimensions_of_bonding": 2, "is_polar": false, "nearest_neighbours_Å": {"Mg–Cl": 2.53, "Cd–Cl": 2.62}, "neighbours": {"Mg": "6 Cl at 2.53 Å [MgCl₆ octahedron]", "Cd": "6 Cl (2 at 2.62 and 4 at 2.64 Å) [CdCl₆ octahedron, angles 84 to 96°]", "Cl1": "3 Cd at 2.62 Å", "Cl2": "1 Mg at 2.53 Å and 2 Cd at 2.64 Å"}, "shortest_distances_of_other_pairs_Å": {"Mg–Cd": 3.79, "Cd–Cd": 3.79}, "lowest_mixture_of_other_formulas": [{"formula": "CdCl2", "space_group": "R-3m", "share_of_atoms": 0.75, "formation_energy_eV_per_atom": -1.429, "structure_is_from": "the Materials Project"}, {"formula": "MgCl2", "space_group": "R-3m", "share_of_atoms": 0.25, "formation_energy_eV_per_atom": -2.229, "structure_is_from": "the Materials Project"}], "energy_above_that_mixture_meV_per_atom": 7}, "notes_on_the_results": {"notes": ["DFT reaches this structure both by itself and after a learned potential has taken the relaxation's first steps. No distortion of lower symmetry was looked for, except any that an order of spins or orbitals brings, so the crystal may be unstable against one.", "The crystal's relaxation began in space group C2/m with 12 atoms in the primitive cell, and ended within 0.03 Å of the higher symmetry of space group R-3m.", "Through its 6 Cl, Mg shares edges with 6 Cd. Through its 6 Cl, Cd shares edges with 2 Mg and 4 Cd.", "The strongest bonds, judged by their lengths, form layers, and the shortest contact between those is Cl–Cl at 3.64 Å.", "No other structure of this formula was found to lie lower.", "No moments survive from a start with parallel spins.", "The band gap is direct, at Γ."]}, "run_times": {"relaxation_and_ground_state": ["The learned potential PET-MAD, first guess at the structure, which DFT may not use (12 atoms): 21 s on 4 vCPUs (Intel Xeon).", "r²SCAN+rVV10 single point, 2 runs (12 atoms, 3×3×3 k-mesh, spin-polarised): 8 s each on 4 vCPUs (AMD EPYC).", "r²SCAN+rVV10 relaxation, 4 runs (12 atoms): from 7 s (24 k-points, 5 steps) to 9 s (3×3×3 k-mesh, 5 steps) on 16 vCPUs (AMD EPYC), summing to 33 s.", "r²SCAN+rVV10 single point with band energies, 2 runs (12 atoms, 50 k-points): 11 s (bands at 18 k-points) and 15 s (bands at 32 k-points) on 4 vCPUs (AMD EPYC).", "Together these used 13 vCPU-minutes."]}}